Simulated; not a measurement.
{"formula": "CdZnTeSe", "space_group": "Cc", "property": "Seebeck coefficient against doping and temperature", "of": {"carriers": "electrons"}, "method": {"name": "Boltzmann equation at a constant relaxation time, on r²SCAN's bands with spin–orbit coupling and without rVV10", "program": "The DFT code and BoltzTraP2 26.3.1", "known_error": "In our only tests with gaps over 1 eV in r²SCAN, on three oxides and TiCoSb, whose gaps reach 2.2 eV, it fell short of all 14 measured coefficients, typically by a third."}, "notes": ["BoltzTraP2 interpolated the bands from 226 k-points that symmetry leaves distinct, and misses further points near the edges by about 1 meV.", "Each mass is that of one parabolic band with as many electrons and the same conductivity or Seebeck coefficient.", "The values without an axis are for grains of all orientations side by side. In so low a symmetry the axes are the conductivity's principal ones, which are found anew at each doping and temperature.", "While one sign of carrier conducts, the coefficient depends on how the relaxation time changes with energy, and not on its length. The second set of values has scattering in proportion to the density of states, which in doped crystals missed measurements by more, nearly always falling short, and sometimes had the wrong sign.", "The highest power factor is sought among the dopings of 10¹⁷ to 10²¹ per cm³ that give the coefficient the carriers' own sign, and leave the Fermi level within 0.5 eV of the gap.", "Doping only moves the Fermi level in the static crystal's bands, which is crude at 10²¹ per cm³. Phonon drag and polarons are left out, and whether the crystal can be so doped or so heated isn't calculated.", "The remaining notes are on the crystal's structure and ground state.", "The gap in r²SCAN+rVV10 is typically 20 to 30% too narrow, by our tests.", "With spin–orbit coupling a gap in r²SCAN+rVV10 is usually too narrow, so it needn't be nearer the real one than the gap without."], "caution": "Some of these results are doubtful; see the notes after them.", "structure": {"cell": {"a": 8.637, "b": 8.634, "c": 7.363, "beta": 125.16}, "sites": [["Cd", "4a", 0, 0.1352, 0], ["Zn", "4a", 0.023, 0.3875, 0.4997], ["Te", "4a", 0.1517, 0.1377, 0.7501], ["Se", "4a", 0.1255, 0.3885, 0.2497]], "relaxed_in": "r²SCAN+rVV10", "starting_structure": "a calculated one from the Open Quantum Materials Database"}, "values": {"net_doping_per_cm3": [1e+18, 1e+19, 1e+20, 1e+21], "seebeck_coefficient_microvolt_per_K": {"300 K": [-210, -70, null, null], "600 K": [-300, -129, null, null], "900 K": [-357, -175, -61, null]}, "seebeck_coefficient_with_scattering_by_density_of_states_microvolt_per_K": {"300 K": [-160, -37, null, null], "600 K": [-242, -78, null, null], "900 K": [-293, -114, -10, null]}, "seebeck_coefficient_by_axis_microvolt_per_K": {"best conducting": {"300 K": [-210, -69, null, null], "600 K": [-299, -128, null, null], "900 K": [-356, -174, -61, null]}, "second": {"300 K": [-210, -70, null, null], "600 K": [-300, -129, null, null], "900 K": [-357, -175, -62, null]}, "third": {"300 K": [-210, -70, null, null], "600 K": [-300, -129, null, null], "900 K": [-357, -176, -60, null]}}, "conductivity_over_relaxation_time_1e18_per_ohm_m_s": {"300 K": [0.25, 2.2, null, null], "600 K": [0.23, 2.1, null, null], "900 K": [0.21, 1.9, 13, null]}, "conductivity_over_relaxation_time_by_axis_1e18_per_ohm_m_s": {"best conducting": {"300 K": [0.26, 2.2, null, null], "600 K": [0.23, 2.1, null, null], "900 K": [0.21, 2.0, 13, null]}, "second": {"300 K": [0.25, 2.2, null, null], "600 K": [0.23, 2.1, null, null], "900 K": [0.21, 1.9, 13, null]}, "third": {"300 K": [0.24, 2.1, null, null], "600 K": [0.22, 2.0, null, null], "900 K": [0.2, 1.9, 13, null]}}, "undoped_seebeck_coefficient_microvolt_per_K": {"600 K": -714, "900 K": -476}, "undoped_seebeck_coefficient_with_scattering_by_density_of_states_microvolt_per_K": {"600 K": -992, "900 K": -663}, "undoped_seebeck_coefficient_by_axis_microvolt_per_K": {"best conducting": {"600 K": -593, "900 K": -419}, "second": {"600 K": -754, "900 K": -492}, "third": {"600 K": -814, "900 K": -522}}, "undoped_conductivity_over_relaxation_time_1e18_per_ohm_m_s": {"600 K": 3.1e-05, "900 K": 0.0028}, "undoped_conductivity_over_relaxation_time_by_axis_1e18_per_ohm_m_s": {"best conducting": {"600 K": 3.4e-05, "900 K": 0.003}, "second": {"600 K": 3e-05, "900 K": 0.0027}, "third": {"600 K": 2.9e-05, "900 K": 0.0026}}, "undoped_carriers_of_each_sign_per_cm3": {"600 K": 110000000000000.0, "900 K": 1.1e+16}, "fermi_level_above_the_conduction_band_bottom_eV": {"300 K": [0.01, 0.14, null, null], "600 K": [-0.04, 0.12, null, null], "900 K": [-0.12, 0.09, 0.5, null]}, "conductivity_mass_in_electron_masses": {"300 K": [0.11, 0.13, null, null], "600 K": [0.12, 0.14, null, null], "900 K": [0.14, 0.15, 0.21, null]}, "seebeck_mass_in_electron_masses": {"300 K": [0.1, 0.11, null, null], "600 K": [0.11, 0.11, null, null], "900 K": [0.11, 0.12, 0.15, null]}, "highest_power_factor_over_relaxation_time_1e10_W_per_m_K2_s": {"300 K": 1.3, "600 K": 3.4, "900 K": 6.2}, "doping_at_that_power_factor_per_cm3": {"300 K": 3e+18, "600 K": 9e+18, "900 K": 2e+19}, "seebeck_coefficient_at_that_power_factor_microvolt_per_K": {"300 K": -136, "600 K": -136, "900 K": -135}, "gap_of_these_bands_eV": 1.18}, "ground_state": {"method": "r²SCAN+rVV10", "program": "dft", "energy_above_hull_meV_per_atom": 35, "magnetic_order": "none"}, "notes_on_the_results": {"notes": ["The bands have a gap of 1.18 eV, against a gap of 1.34 eV without spin–orbit coupling.", "Within 0.3 eV of their bottom, the conduction bands have minima at Γ (one valley).", "The undoped values hang on the gap, and the coefficient above all on the assumption that electrons and holes have the same relaxation time. At 600 and 900 K they hold only for a perfect crystal, since a real one's defects can outnumber so few carriers. At 600 K the coefficient can be tens of μV/K off, since the sums count no state over 18 kT from the Fermi level. At 300 K the gap is too wide for the sums to give them.", "A null Seebeck coefficient at one doping is where the Fermi level would lie over 0.5 eV beyond the gap, which wasn't calculated."]}, "run_times": {"this_property": ["r²SCAN single point, 2 runs (8 atoms): 11 s (45 k-points) and 23 s (180 k-points) on 4 vCPUs (AMD EPYC).", "r²SCAN single point with band energies, 2 runs (8 atoms, 45 k-points): 10 s (bands at 5 k-points) and 28 s (bands at 106 k-points) on 4 vCPUs (AMD EPYC).", "r²SCAN+SOC single point with band energies, 4 runs (8 atoms, 45 k-points): from 19 s (bands at 29 k-points) to 38 s (bands at 93 k-points) on 16 vCPUs (AMD EPYC), summing to 2.0 min.", "BoltzTraP2, band interpolation and Boltzmann transport (8 atoms, 10 bands, 226 irreducible k-points): 16 s on 4 vCPUs (Intel Xeon).", "BoltzTraP2, band interpolation and search for valleys (8 atoms, 10 bands, 226 irreducible k-points): 13 s on 4 vCPUs (Intel Xeon).", "Together these used 38 vCPU-minutes."]}}